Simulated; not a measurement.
{"formula": "EuPO4", "space_group": "P2_1/c", "property": "magnetic order and moments", "units": {"net spin moment": "μB per formula unit", "spin moment of Eu": "μB"}, "notes": ["An atom's calculated moment is the spin within a sphere whose radius is about 0.4 of its shortest bond. That isn't what is measured: in an ionic crystal it leaves out part of the ion's spin, a tenth in one test. So no difference from a measured moment is worked out.", "The measured volume is a single paper's, mostly at room temperature, and other papers' can differ from it by 1 or 2%.", "A ground state's magnetic order is among collinear orders.", "A ground state's net spin moment is of the spins alone.", "A ground state's spin moment of Eu is of the spin within an atomic sphere.", "A hybrid's magnetic order is among a few collinear orders from r²SCAN's search.", "The starting structure is a measured one from the Crystallography Open Database, with 24 atoms in the primitive cell.", "Each ground state has the lowest of a few collinear magnetic orders, which needn't be the real crystal's.", "A method without structure_from relaxed the crystal itself. Its time sums all of its runs on this crystal, with any search of magnetic orders. A method with structure_from starts from that ground state, whose runs its time leaves out, and so does one with relaxed_again_from, which then relaxes the crystal by its own method. Runs on elements and free atoms, which many crystals share, are mostly left out too. Machines differ, so like runs' times can differ severalfold. K-points are counted before symmetry."], "notes_on_several_methods": [{"methods": ["LDA", "AM05", "BLYP", "PBE", "PBEsol", "revPBE", "RPBE", "BEEF-vdW", "optB86b-vdW", "optB88-vdW", "PBE+D3", "rev-vdW-DF2", "revPBE+D3", "rVV10", "vdW-DF-cx", "vdW-DF2", "vdW-DF3-opt2"], "note": "The ground state's runs didn't search the filling of the open d or f shell, so a state of lower energy, perhaps with a gap, may have been missed."}], "calculated": {"the local density approximation": [{"method": "LDA", "program": "our DFT code", "values": {"magnetic order": "ferromagnetic", "net spin moment": 6.0, "spin moment of Eu": 6.0}, "volume_above_measured_percent": -3.1, "vCPU_hours": 3.4, "longest_run": "Our DFT code, LDA single point (48 atoms, 160 k-points, spin-polarised): 2.0 min on 16 vCPUs (Intel Xeon)"}], "GGAs": [{"method": "AM05", "program": "VASP 6.6.1", "values": {"magnetic order": "ferromagnetic", "net spin moment": 6.0, "spin moment of Eu": 6.07}, "volume_above_measured_percent": 2.0}, {"method": "BLYP", "program": "our DFT code", "values": {"magnetic order": "ferromagnetic", "net spin moment": 6.0, "spin moment of Eu": 6.1}, "volume_above_measured_percent": 9.2, "vCPU_hours": 2.6, "longest_run": "Our DFT code, BLYP single point (24 atoms, 300 k-points, spin-polarised): 65 s on 16 vCPUs (Intel Xeon)"}, {"method": "PBE", "program": "our DFT code", "values": {"magnetic order": "ferromagnetic", "net spin moment": 6.0, "spin moment of Eu": 6.08}, "volume_above_measured_percent": 5.7, "vCPU_hours": 4.2, "longest_run": "Our DFT code, PBE relaxation (48 atoms, 72 k-points, spin-polarised, 5 steps): 2.3 min on 16 vCPUs (Intel Xeon)"}, {"method": "PBEsol", "program": "our DFT code", "values": {"magnetic order": "ferromagnetic", "net spin moment": 6.0, "spin moment of Eu": 6.04}, "volume_above_measured_percent": 0.7, "vCPU_hours": 3.6, "longest_run": "Our DFT code, PBEsol single point with band energies (24 atoms, 320 k-points, bands at 246 k-points, spin-polarised): 1.7 min on 16 vCPUs (Intel Xeon)"}, {"method": "revPBE", "program": "our DFT code", "values": {"magnetic order": "ferromagnetic", "net spin moment": 6.0, "spin moment of Eu": 6.12}, "volume_above_measured_percent": 9.3, "vCPU_hours": 3.7, "longest_run": "Our DFT code, revPBE single point (48 atoms, 144 k-points, spin-polarised): 2.8 min on 16 vCPUs (Intel Xeon)"}, {"method": "RPBE", "program": "our DFT code", "values": {"magnetic order": "ferromagnetic", "net spin moment": 6.0, "spin moment of Eu": 6.14}, "volume_above_measured_percent": 10.7, "vCPU_hours": 3.3, "longest_run": "Our DFT code, RPBE single point (48 atoms, 144 k-points, spin-polarised): 89 s on 16 vCPUs (AMD EPYC)"}], "GGAs with dispersion forces": [{"method": "BEEF-vdW", "program": "VASP 6.6.1", "values": {"magnetic order": "ferromagnetic", "net spin moment": 6.0, "spin moment of Eu": 6.21}, "volume_above_measured_percent": 8.4}, {"method": "optB86b-vdW", "program": "VASP 6.6.1", "values": {"magnetic order": "ferromagnetic", "net spin moment": 6.0, "spin moment of Eu": 6.08}, "volume_above_measured_percent": 2.4}, {"method": "optB88-vdW", "program": "VASP 6.6.1", "values": {"magnetic order": "ferromagnetic", "net spin moment": 6.0, "spin moment of Eu": 6.08}, "volume_above_measured_percent": 3.4}, {"method": "PBE+D3", "program": "our DFT code", "values": {"magnetic order": "ferromagnetic", "net spin moment": 6.0, "spin moment of Eu": 6.06}, "volume_above_measured_percent": 2.8, "vCPU_hours": 3.5, "longest_run": "Our DFT code, PBE+D3 relaxation (48 atoms, 72 k-points, spin-polarised, 5 steps): 95 s on 16 vCPUs (AMD EPYC)"}, {"method": "rev-vdW-DF2", "program": "VASP 6.6.1", "values": {"magnetic order": "ferromagnetic", "net spin moment": 6.0, "spin moment of Eu": 6.08}, "volume_above_measured_percent": 2.7}, {"method": "revPBE+D3", "program": "our DFT code", "values": {"magnetic order": "ferromagnetic", "net spin moment": 6.0, "spin moment of Eu": 6.07}, "volume_above_measured_percent": 3.2, "vCPU_hours": 3.4, "longest_run": "Our DFT code, revPBE+D3 single point with band energies (24 atoms, 320 k-points, bands at 240 k-points, spin-polarised): 89 s on 16 vCPUs (Intel Xeon)"}, {"method": "rVV10", "program": "VASP 6.6.1", "values": {"magnetic order": "ferromagnetic", "net spin moment": 6.0, "spin moment of Eu": 6.04}, "volume_above_measured_percent": 4.4}, {"method": "vdW-DF-cx", "program": "VASP 6.6.1", "values": {"magnetic order": "ferromagnetic", "net spin moment": 6.0, "spin moment of Eu": 6.07}, "volume_above_measured_percent": 1.4}, {"method": "vdW-DF2", "program": "VASP 6.6.1", "values": {"magnetic order": "ferromagnetic", "net spin moment": 6.0, "spin moment of Eu": 6.11}, "volume_above_measured_percent": 9.9}, {"method": "vdW-DF3-opt2", "program": "VASP 6.6.1", "values": {"magnetic order": "ferromagnetic", "net spin moment": 6.0, "spin moment of Eu": 6.07}, "volume_above_measured_percent": 2.1}], "meta-GGAs": [{"method": "LAK", "program": "VASP 6.6.1", "qualified_as": {"magnetic order": "undecided"}, "values": {"magnetic order": "ferromagnetic", "net spin moment": 6.0, "spin moment of Eu": 6.07}, "volume_above_measured_percent": 3.4}, {"method": "r²SCAN", "program": "our DFT code", "values": {"magnetic order": "ferromagnetic", "net spin moment": 6.0, "spin moment of Eu": 6.0}, "volume_above_measured_percent": 1.3, "vCPU_hours": 2.0, "longest_run": "Our DFT code, r²SCAN relaxation (24 atoms, 72 k-points, spin-polarised, 6 steps): 55 s on 16 vCPUs (Intel Xeon)"}, {"method": "r²SCAN", "program": "VASP 6.6.1", "qualified_as": {"magnetic order": "undecided"}, "values": {"magnetic order": "ferromagnetic", "net spin moment": 6.0, "spin moment of Eu": 6.02}, "volume_above_measured_percent": 1.3}, {"method": "r²SCAN+D3", "program": "our DFT code", "values": {"magnetic order": "ferromagnetic", "net spin moment": 6.0, "spin moment of Eu": 6.0}, "volume_above_measured_percent": 0.1, "vCPU_hours": 2.0, "longest_run": "Our DFT code, r²SCAN+D3 single point (24 atoms, 144 k-points, spin-polarised): 56 s on 16 vCPUs (AMD EPYC)"}, {"method": "r²SCAN+D4", "program": "our DFT code", "values": {"magnetic order": "ferromagnetic", "net spin moment": 6.0, "spin moment of Eu": 6.0}, "volume_above_measured_percent": 0.3, "vCPU_hours": 2.4, "longest_run": "Our DFT code, r²SCAN+D4 single point with band energies (24 atoms, 144 k-points, bands at 163 k-points, spin-polarised): 94 s on 16 vCPUs (Intel Xeon)"}, {"method": "r²SCAN+rVV10", "program": "our DFT code", "values": {"magnetic order": "ferromagnetic", "net spin moment": 6.0, "spin moment of Eu": 5.99}, "volume_above_measured_percent": -0.1, "vCPU_hours": 2.5, "longest_run": "Our DFT code, r²SCAN+rVV10 single point (24 atoms, 144 k-points, spin-polarised): 76 s on 16 vCPUs (Intel Xeon)"}], "hybrid functionals": [{"method": "B3LYP", "program": "our DFT code", "qualified_as": {"magnetic order": "undecided"}, "values": {"magnetic order": "ferromagnetic", "net spin moment": 6.0, "spin moment of Eu": 5.92}, "volume_above_measured_percent": 3.8, "vCPU_hours": 99, "longest_run": "Our DFT code, B3LYP relaxation (48 atoms, 12 k-points, spin-polarised, 8 steps): 2.0 h on 32 vCPUs (Intel Xeon)"}, {"method": "HSE06", "program": "our DFT code", "qualified_as": {"magnetic order": "undecided"}, "values": {"magnetic order": "ferromagnetic", "net spin moment": 6.0, "spin moment of Eu": 5.92}, "volume_above_measured_percent": 1.1, "vCPU_hours": 15, "longest_run": "Our DFT code, HSE06 single point (48 atoms, 12 k-points, spin-polarised): 13 min on 32 vCPUs (AMD EPYC)"}, {"method": "HSE06+D3", "program": "our DFT code", "qualified_as": {"magnetic order": "undecided"}, "values": {"magnetic order": "ferromagnetic", "net spin moment": 6.0, "spin moment of Eu": 5.91}, "volume_above_measured_percent": -1.6, "vCPU_hours": 17, "longest_run": "Our DFT code, HSE06+D3 single point (48 atoms, 12 k-points, spin-polarised): 14 min on 32 vCPUs (AMD EPYC)"}, {"method": "HSEsol", "program": "our DFT code", "qualified_as": {"magnetic order": "undecided"}, "values": {"magnetic order": "ferromagnetic", "net spin moment": 6.0, "spin moment of Eu": 5.91}, "volume_above_measured_percent": -1.9, "vCPU_hours": 78, "longest_run": "Our DFT code, HSEsol relaxation (48 atoms, 12 k-points, spin-polarised, 7 steps): 70 min on 32 vCPUs (AMD EPYC)"}, {"method": "PBE0", "program": "our DFT code", "qualified_as": {"magnetic order": "undecided"}, "values": {"magnetic order": "ferromagnetic", "net spin moment": 6.0, "spin moment of Eu": 5.92}, "volume_above_measured_percent": 0.9, "vCPU_hours": 24, "longest_run": "Our DFT code, PBE0 single point (48 atoms, 12 k-points, spin-polarised): 26 min on 32 vCPUs (AMD EPYC)"}, {"method": "r²SCAN0", "program": "our DFT code", "qualified_as": {"magnetic order": "undecided"}, "values": {"magnetic order": "ferromagnetic", "net spin moment": 6.0, "spin moment of Eu": 5.93}, "volume_above_measured_percent": -0.7, "vCPU_hours": 17, "longest_run": "Our DFT code, r²SCAN0 single point (48 atoms, 12 k-points, spin-polarised): 12 min on 32 vCPUs (AMD EPYC)"}, {"method": "r²SCANh", "program": "our DFT code", "qualified_as": {"magnetic order": "undecided"}, "values": {"magnetic order": "ferromagnetic", "net spin moment": 6.0, "spin moment of Eu": 5.95}, "volume_above_measured_percent": 0.1, "vCPU_hours": 15, "longest_run": "Our DFT code, r²SCANh single point (48 atoms, 12 k-points, spin-polarised): 11 min on 32 vCPUs (AMD EPYC)"}]}, "without_a_value": [{"methods": ["SCAN in VASP"], "why": "Our set-up doesn't run it."}, {"methods": ["revTPSS in VASP"], "why": "Our set-up doesn't run it."}, {"methods": ["MS2 in VASP"], "why": "Our set-up doesn't run it."}, {"methods": ["OFR2 in VASP"], "why": "Our set-up doesn't run it."}]}